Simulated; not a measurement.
{"formula": "LaMg3Cu8", "space_group": "R3m", "property": "plasma frequency and Fermi velocity", "method": {"name": "r²SCAN", "program": "The DFT code and BoltzTraP2 26.3.1", "known_error": "In our tests on 28 metals, its plasma frequencies missed the measured ones by 13% in the median and were mostly too high, most of all in the magnets Fe and FeSn, at 1.7 and 2.6 times the measured."}, "notes": ["BoltzTraP2 interpolated the bands from 2128 irreducible k-points. The sums over the Fermi surface are at 300 K, without spin–orbit coupling. The plasma frequency is Drude's, unscreened. All electrons are taken to have one mean free path λ, which isn't calculated. Correlations that make electrons heavier are left out."], "structure": {"cell": {"a": 5.017, "c": 25.198}, "sites": [["La", "3a", 0, 0, 0], ["Mg", "3a", 0, 0, 0.1293], ["Mg", "3a", 0, 0, 0.4953], ["Mg", "3a", 0, 0, 0.6114], ["Cu", "3a", 0, 0, 0.3093], ["Cu", "3a", 0, 0, 0.8119], ["Cu", "9b", 0.1661, 0.8339, 0.3991], ["Cu", "9b", 0.1684, 0.8316, 0.8918]], "relaxed_in": "r²SCAN", "starting_structure": "a calculated one from the Alexandria database"}, "values": {"plasma_frequency_eV": 3.68, "rms_fermi_velocity_1e5_m_per_s": 3.58, "resistivity_times_mean_free_path_1e-16_ohm_m2": 14.8, "lowest_plasma_frequency_eV": 3.14, "highest_plasma_frequency_eV": 4.58, "resistivity_times_mean_free_path_along_best_axis_1e-16_ohm_m2": 9.84, "resistivity_times_mean_free_path_along_worst_axis_1e-16_ohm_m2": 19.8}, "ground_state": {"method": "r²SCAN", "program": "dft", "energy_above_hull_meV_per_atom": 31, "magnetic_order": "none"}, "notes_on_the_results": {"notes": ["The plasma frequency is 3.14 eV in the ab plane and 4.58 along c, with a root mean square of 3.68. On their own k-mesh, these sums have 0.62 states per eV and atom at the Fermi level.", "The resistivity times λ is 19.8 × 10⁻¹⁶ Ω m² in the ab plane and 9.84 along c, with a harmonic mean of 14.8."]}, "run_times": {"this_property": ["r²SCAN single point with band energies (12 atoms, 256 k-points, bands at 58 k-points): 35 s on 4 vCPUs (AMD EPYC).", "r²SCAN single point with band energies, 10 runs (12 atoms, 256 k-points): from 13 s (bands at 132 k-points) to 47 s (bands at 826 k-points) on 16 vCPUs, summing to 5.9 min.", "BoltzTraP2, band interpolation and Boltzmann transport, 5 runs (12 atoms, 5 bands): from 3 s (58 irreducible k-points) to 29 s (2,128 irreducible k-points) on 4 vCPUs (Intel Xeon), summing to 47 s.", "Together these used 99 vCPU-minutes."]}}